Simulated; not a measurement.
{"formula": "Pb2Y2O7", "space_group": "Fd-3m", "property": "Bader charges", "method": {"name": "r²SCAN, with Bader's analysis of the density", "program": "our DFT code", "known_error": "In our tests on over 100 crystals, our DFT code's and VASP's mean charges of an element differed by 0.01 e in the median, and by about 0.3 e at most, in perchlorates, where our DFT code's match a calculation with all the electrons."}, "notes": ["Sites are numbered by element in the order of the structure's list, and are given only where an element's atoms differ by 0.05 e or more.", "A Bader charge is not an oxidation state: in a salt it's usually smaller, and in an alloy it also counts how the atoms share the space.", "Our own script averages the atoms' charges, and gives any maximum of the density on a bond between two like atoms of a non-metal or metalloid to those atoms.", "The values leave out spin–orbit coupling.", "The remaining notes are on the crystal's structure and ground state.", "The gap in r²SCAN is typically 20 to 30% too narrow, by our tests."], "structure": {"origin_choice": 2, "cell": {"a": 10.664}, "sites": [["Pb", "16c", 0, 0, 0], ["Y", "16d", 0.5, 0.5, 0.5], ["O", "8b", 0.375, 0.375, 0.375], ["O", "48f", 0.3477, 0.125, 0.125]], "relaxed_in": "r²SCAN", "starting_structure": "a calculated one from the Materials Project"}, "values": {"mean_charges_e": {"Pb": 2.14, "Y": 2.29, "O": -1.27}, "charges_of_unlike_sites_e": {"O1": -1.46, "O2": -1.23}, "mean_basin_volumes_Å3": {"Pb": 14.1, "Y": 12.8, "O": 14.0}}, "ground_state": {"method": "r²SCAN", "program": "our DFT code", "energy_above_hull_meV_per_atom": 0, "magnetic_order": "none"}, "run_times": {"this_property": ["Our DFT code, r²SCAN single point with Bader charges (22 atoms, 5×5×5 k-mesh): 11 s on 4 vCPUs (AMD EPYC)."]}}